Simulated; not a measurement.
{"material": "Ag(001) on AlF₃(10−10) (rhombohedral trifluoride structure)", "family": "metal films on oxides and halides", "design": {"metal": "Ag(001)", "substrate": "AlF3(10-10)"}, "interface": "Ag(001) on AlF₃(10−10) (rhombohedral trifluoride structure)", "metal_structure": "fcc", "model": "A clean film on a clean face, at 0 K. It is strained to a common cell with at least six of its atoms to a layer, and never to a smaller one or a multiple of that, even where the two lattices match, so it usually meets the face at many different sites. The work of adhesion is the work to part them, or twice the metal's surface energy if that is less. The contact angle follows from it by the Young–Dupré equation.", "method": "r²SCAN+rVV10 with PAW at 450 eV, in the DFT code. The learned potential PET-MAD searched for the face's reconstruction and the film's placing, and DFT relaxed the lowest that it found, with the ceramic's lower half held and the film's outer layers rigid. There is no dipole correction. Each material's crystal and surface energy, and an insulator's band edges, were calculated once beforehand, and aren't among this design's timed runs.", "check_against_measurements": {"summary": "The work of adhesion was compared with published wetting, mostly read at second hand (Harding 1970, Ogino 1973, Li 1992, Gladkikh 2015, and others). Nearly all is of liquid drops, whose works were divided by 0.78, the median ratio of the liquids' measured tensions to the calculated surface energies. On 46 pairs, changes were 0.73 J/m² off, against 0.84 for predicting none, but changes of substrate alone were no better than predicting none, and Fe, Co and Ni on silica came out about 1 J/m² too low. So the least change is supported only for a change of metal. A single contact angle, fitted to all pairs, does better, at 0.60. Pairs that reacted in the laboratory were left out, though some are allowed here, such as Ti on MgO. The angle was not scored, and the height and the barrier are unchecked. Three pairs that were found later, on Y₂O₃ and BaTiO₃, were missed by 0.4 to 0.6 J/m², and leave those figures nearly as they are. Only 16 of the listed crystals were compared, so the rest are unchecked, as are films of Sb, Bi and compounds.", "properties": {"work of adhesion": {"bar": "missed, with an error in a change of 0.73 J/m² where at most 0.45 was allowed, and 73% of signs right where 80% were needed", "least_change_taken_as_resolved": "0.8 J/m²"}}, "failed": {"a work of adhesion's change between two substrates": "an error in a change of 0.68 J/m², against a bar of 0.45 and 0.60 for predicting no change"}}, "warnings": ["To fit the cell, the film is strained by over 7% in one direction, far more than a thick film would hold. The work to part is that strained film's, while the metal's surface energy, which sets the contact angle and caps the work of adhesion, is the unstrained one."], "work_of_adhesion_J_per_m2": 0.22, "work_to_part_J_per_m2": 0.22, "work_to_part_before_sides_relax_J_per_m2": 0.23, "work_to_part_by_PET_MAD_J_per_m2": 0.17, "given_back_as_sides_relax_J_per_m2": {"film": 0.0, "ceramic": 0.01}, "contact_angle_degrees": 146, "metal_surface_energy_J_per_m2": 1.29, "ceramic_surface_energy_mean_of_both_faces_J_per_m2": 1.28, "first_layer_above_highest_ceramic_atom_angstrom": 2.48, "first_layer_to_nearest_ceramic_atom": {"Ag–F": {"least_angstrom": 2.62, "mean_angstrom": 3.33, "film_atoms": 15, "film_atoms_near_the_least": 3, "near_means_within_angstrom": 0.35}, "Ag–Al": {"least_angstrom": 3.9, "mean_angstrom": 4.45, "film_atoms": 15, "film_atoms_near_the_least": 6, "near_means_within_angstrom": 0.35}}, "in_the_top_angstrom_of_a_cell_of_the_bare_face": "2 F", "area_angstrom2": 120.0, "film_principal_strains": [0.0538, -0.0862], "angle_as_laid_between_film_shortest_in_plane_bond_and_face_shortest_repeat_degrees": 16.1, "k_mesh": [3, 2, 1], "electron_barrier_with_HSE06_edges_eV": 2.03, "ceramic_HSE06_gap_on_its_mesh_eV": 10.71, "barrier_range_over_the_middle_atoms_eV": 0.57, "barrier_definition": "The bulk's HSE06 conduction edge, lined up on the electrostatic potential at the slab's middle atoms, less the slab's r²SCAN+rVV10 Fermi level. The range is the span of those atoms' line-ups. That span is between single sites of a thin, relaxed slab, and isn't the mean's error. In 173 test designs the innermost atoms alone moved the mean by at most about 0.25 eV.", "bulk_HSE06_and_r2SCAN_edges_seconds_on_16_CPUs": 45, "crystals": ["AlF₃ is indexed in R-3c, with a = 4.802 Å, c = 12.491 Å, as DFT relaxed it. It started from the Crystallography Open Database's entry 1000467, which PET-MAD relaxed first."], "structure_relaxed_by_PET_MAD": {"cell_angstrom": [[3.446, -8.964, 0.0], [13.382, 0.0, 0.0], [0.0, 0.0, 29.028]], "elements": ["F", "F", "F", "F", "F", "F", "Al", "Al", "Al", "Al", "F", "F", "F", "F", "F", "F", "F", "F", "F", "F", "F", "F", "Al", "Al", "Al", "Al", "F", "F", "F", "F", "F", "F", "F", "F", "F", "F", "F", "F", "Al", "Al", "Al", "Al", "F", "F", "F", "F", "F", "F", "F", "F", "F", "F", "F", "F", "Al", "Al", "Al", "Al", "F", "F", "F", "F", "F", "F", "F", "F", "F", "F", "F", "F", "Al", "Al", "Al", "Al", "F", "F", "F", "F", "F", "F", "F", "F", "F", "F", "F", "F", "Al", "Al", "Al", "Al", "F", "F", "F", "F", "F", "F", "Ag", "Ag", "Ag", "Ag", "Ag", "Ag", "Ag", "Ag", "Ag", "Ag", "Ag", "Ag", "Ag", "Ag", "Ag", "Ag", "Ag", "Ag", "Ag", "Ag", "Ag", "Ag", "Ag", "Ag", "Ag", "Ag", "Ag", "Ag", "Ag", "Ag", "Ag", "Ag", "Ag", "Ag", "Ag", "Ag", "Ag", "Ag", "Ag", "Ag", "Ag", "Ag", "Ag", "Ag", "Ag", "Ag", "Ag", "Ag", "Ag", "Ag", "Ag", "Ag", "Ag", "Ag", "Ag", "Ag", "Ag", "Ag", "Ag", "Ag"], "positions_angstrom": [[5.56, -7.579, 5.5], [3.837, -3.097, 5.5], [10.051, -1.867, 5.503], [11.774, -6.348, 5.503], [7.228, -4.306, 6.797], [8.951, -8.788, 6.797], [11.08, -5.927, 6.904], [9.357, -1.445, 6.904], [5.32, -8.349, 6.903], [3.597, -3.868, 6.903], [13.48, -3.166, 6.797], [15.203, -7.648, 6.797], [3.221, -5.522, 6.922], [1.498, -1.04, 6.922], [9.692, -4.95, 6.921], [7.97, -0.468, 6.921], [8.913, -2.755, 7.905], [10.636, -7.237, 7.905], [4.112, -7.672, 7.902], [2.389, -3.19, 7.902], [12.054, -5.113, 8.058], [10.331, -0.632, 8.058], [14.152, -2.316, 8.077], [15.875, -6.798, 8.077], [8.296, -4.488, 8.078], [6.573, -0.006, 8.078], [4.864, -3.817, 8.059], [6.587, -8.298, 8.059], [7.981, -6.233, 8.369], [6.258, -1.751, 8.369], [12.75, -1.231, 8.37], [14.473, -5.713, 8.37], [13.593, -3.496, 9.309], [15.316, -7.978, 9.309], [7.09, -3.987, 9.309], [8.813, -8.468, 9.309], [3.382, -5.896, 9.477], [1.659, -1.414, 9.477], [7.332, -7.47, 9.477], [5.609, -2.988, 9.477], [13.162, -5.229, 9.477], [11.439, -0.747, 9.477], [9.56, -4.562, 9.477], [7.837, -0.08, 9.477], [10.985, -2.468, 9.749], [12.708, -6.95, 9.749], [5.843, -6.496, 9.749], [4.12, -2.014, 9.749], [4.957, -4.271, 10.611], [6.68, -8.754, 10.612], [11.819, -4.709, 10.611], [10.096, -0.229, 10.611], [8.089, -6.622, 10.945], [6.364, -2.142, 10.952], [10.304, -3.742, 10.82], [12.026, -8.225, 10.819], [4.483, -6.005, 10.819], [2.759, -1.525, 10.819], [12.565, -0.866, 10.952], [14.285, -5.348, 10.956], [4.081, -7.739, 11.049], [2.353, -3.257, 11.05], [8.844, -2.725, 11.049], [10.572, -7.201, 11.041], [9.684, -4.953, 12.002], [7.964, -0.474, 12.003], [3.208, -5.522, 12.001], [1.487, -1.039, 12.002], [11.04, -2.879, 12.264], [12.759, -7.36, 12.26], [1.813, -4.429, 12.288], [3.537, -8.91, 12.286], [9.38, -6.701, 12.277], [7.654, -2.222, 12.286], [5.599, -6.152, 12.266], [3.881, -1.675, 12.26], [7.051, -3.972, 12.441], [8.799, -8.458, 12.413], [13.577, -3.537, 12.458], [15.301, -8.012, 12.445], [12.716, -1.209, 13.499], [14.442, -5.698, 13.505], [7.967, -6.287, 13.482], [6.24, -1.788, 13.5], [4.185, -8.089, 13.616], [2.467, -3.61, 13.617], [6.581, -5.312, 13.368], [4.857, -0.815, 13.35], [12.324, -2.857, 13.376], [14.046, -7.342, 13.366], [8.682, -2.404, 13.618], [10.41, -6.875, 13.61], [12.049, -3.659, 14.782], [13.77, -8.168, 14.76], [5.871, -4.892, 14.787], [4.09, -0.343, 14.722], [7.322, -5.398, 17.276], [5.467, -2.962, 17.281], [3.609, -0.535, 17.269], [5.215, -7.069, 17.25], [10.988, -5.869, 17.242], [9.199, -3.489, 17.231], [7.438, -1.155, 17.247], [9.111, -7.765, 17.25], [14.918, -6.581, 17.284], [13.108, -4.222, 17.254], [11.23, -1.743, 17.28], [12.816, -8.263, 17.259], [3.403, -4.672, 17.223], [15.009, -2.338, 17.234], [16.699, -8.951, 17.236], [7.166, -7.431, 19.333], [5.346, -5.026, 19.326], [3.536, -2.635, 19.34], [1.734, -0.254, 19.354], [10.968, -8.026, 19.363], [9.163, -5.641, 19.374], [7.355, -3.257, 19.365], [5.535, -0.859, 19.347], [14.77, -8.631, 19.337], [12.944, -6.227, 19.335], [11.136, -3.833, 19.323], [9.324, -1.438, 19.35], [16.765, -6.839, 19.376], [14.95, -4.451, 19.366], [13.141, -2.067, 19.348], [7.259, -5.338, 21.491], [5.448, -2.948, 21.491], [3.637, -0.557, 21.491], [5.271, -7.131, 21.491], [11.057, -5.936, 21.491], [9.246, -3.545, 21.491], [7.435, -1.155, 21.491], [9.07, -7.728, 21.491], [14.855, -6.533, 21.491], [13.044, -4.143, 21.491], [11.233, -1.753, 21.491], [12.868, -8.326, 21.491], [3.46, -4.74, 21.491], [15.032, -2.35, 21.491], [16.666, -8.924, 21.491], [7.17, -7.43, 23.528], [5.36, -5.039, 23.528], [3.548, -2.649, 23.528], [1.738, -0.259, 23.528], [10.969, -8.027, 23.528], [9.158, -5.637, 23.528], [7.347, -3.247, 23.528], [5.536, -0.856, 23.528], [14.767, -8.625, 23.528], [12.956, -6.234, 23.528], [11.145, -3.844, 23.528], [9.334, -1.454, 23.528], [16.754, -6.832, 23.528], [14.944, -4.442, 23.528], [13.133, -2.051, 23.528]]}, "structure_relaxed_by_DFT": {"cell_angstrom": [[3.446, -8.964, 0.0], [13.382, 0.0, 0.0], [0.0, 0.0, 29.028]], "elements": ["F", "F", "F", "F", "F", "F", "Al", "Al", "Al", "Al", "F", "F", "F", "F", "F", "F", "F", "F", "F", "F", "F", "F", "Al", "Al", "Al", "Al", "F", "F", "F", "F", "F", "F", "F", "F", "F", "F", "F", "F", "Al", "Al", "Al", "Al", "F", "F", "F", "F", "F", "F", "F", "F", "F", "F", "F", "F", "Al", "Al", "Al", "Al", "F", "F", "F", "F", "F", "F", "F", "F", "F", "F", "F", "F", "Al", "Al", "Al", "Al", "F", "F", "F", "F", "F", "F", "F", "F", "F", "F", "F", "F", "Al", "Al", "Al", "Al", "F", "F", "F", "F", "F", "F", "Ag", "Ag", "Ag", "Ag", "Ag", "Ag", "Ag", "Ag", "Ag", "Ag", "Ag", "Ag", "Ag", "Ag", "Ag", "Ag", "Ag", "Ag", "Ag", "Ag", "Ag", "Ag", "Ag", "Ag", "Ag", "Ag", "Ag", "Ag", "Ag", "Ag", "Ag", "Ag", "Ag", "Ag", "Ag", "Ag", "Ag", "Ag", "Ag", "Ag", "Ag", "Ag", "Ag", "Ag", "Ag", "Ag", "Ag", "Ag", "Ag", "Ag", "Ag", "Ag", "Ag", "Ag", "Ag", "Ag", "Ag", "Ag", "Ag", "Ag"], "positions_angstrom": [[5.56, -7.579, 5.5], [3.837, -3.097, 5.5], [10.051, -1.867, 5.503], [11.774, -6.348, 5.503], [7.228, -4.306, 6.797], [8.951, -8.788, 6.797], [11.08, -5.927, 6.904], [9.357, -1.445, 6.904], [5.32, -8.349, 6.903], [3.597, -3.868, 6.903], [13.48, -3.166, 6.797], [15.203, -7.648, 6.797], [3.221, -5.522, 6.922], [1.498, -1.04, 6.922], [9.692, -4.95, 6.921], [7.97, -0.468, 6.921], [8.913, -2.755, 7.905], [10.636, -7.237, 7.905], [4.112, -7.672, 7.902], [2.389, -3.19, 7.902], [12.054, -5.113, 8.058], [10.331, -0.632, 8.058], [14.152, -2.316, 8.077], [15.875, -6.798, 8.077], [8.296, -4.488, 8.078], [6.573, -0.006, 8.078], [4.864, -3.817, 8.059], [6.587, -8.298, 8.059], [7.981, -6.233, 8.369], [6.258, -1.751, 8.369], [12.75, -1.231, 8.37], [14.473, -5.713, 8.37], [13.593, -3.496, 9.309], [15.316, -7.978, 9.309], [7.09, -3.987, 9.309], [8.813, -8.468, 9.309], [3.382, -5.896, 9.477], [1.659, -1.414, 9.477], [7.332, -7.47, 9.477], [5.609, -2.988, 9.477], [13.162, -5.229, 9.477], [11.439, -0.747, 9.477], [9.56, -4.562, 9.477], [7.837, -0.08, 9.477], [10.985, -2.468, 9.749], [12.708, -6.95, 9.749], [5.843, -6.496, 9.749], [4.12, -2.014, 9.749], [4.948, -4.276, 10.577], [6.672, -8.758, 10.578], [11.809, -4.714, 10.577], [10.086, -0.233, 10.577], [8.1, -6.645, 10.923], [6.376, -2.169, 10.93], [10.301, -3.74, 10.844], [12.024, -8.222, 10.844], [4.483, -6.009, 10.844], [2.759, -1.528, 10.844], [12.561, -0.845, 10.926], [14.278, -5.324, 10.93], [4.068, -7.736, 11.041], [2.337, -3.254, 11.045], [8.834, -2.74, 11.044], [10.561, -7.215, 11.036], [9.678, -4.969, 11.978], [7.955, -0.489, 11.977], [3.193, -5.516, 11.976], [1.474, -1.032, 11.98], [11.074, -2.894, 12.246], [12.796, -7.374, 12.244], [1.798, -4.43, 12.309], [3.522, -8.91, 12.304], [9.37, -6.712, 12.3], [7.644, -2.231, 12.308], [5.619, -6.117, 12.249], [3.902, -1.644, 12.242], [7.038, -3.971, 12.491], [8.779, -8.458, 12.456], [13.566, -3.545, 12.497], [15.29, -8.02, 12.472], [12.724, -1.228, 13.466], [14.449, -5.719, 13.473], [7.963, -6.262, 13.458], [6.238, -1.764, 13.472], [4.209, -8.063, 13.578], [2.499, -3.589, 13.58], [6.554, -5.309, 13.437], [4.83, -0.812, 13.418], [12.306, -2.877, 13.439], [14.035, -7.368, 13.429], [8.726, -2.391, 13.579], [10.449, -6.877, 13.574], [11.956, -3.77, 14.754], [13.691, -8.299, 14.722], [5.72, -4.881, 14.767], [3.943, -0.323, 14.692], [7.313, -5.396, 17.265], [5.452, -2.951, 17.271], [3.617, -0.543, 17.284], [5.233, -7.095, 17.248], [11.012, -5.897, 17.232], [9.21, -3.513, 17.226], [7.429, -1.157, 17.233], [9.1, -7.758, 17.24], [14.893, -6.567, 17.259], [13.099, -4.206, 17.259], [11.233, -1.752, 17.27], [12.819, -8.279, 17.262], [3.412, -4.694, 17.224], [15.01, -2.337, 17.234], [16.68, -8.942, 17.227], [7.167, -7.432, 19.318], [5.348, -5.033, 19.308], [3.536, -2.642, 19.321], [1.726, -0.253, 19.331], [10.962, -8.026, 19.336], [9.164, -5.642, 19.342], [7.351, -3.259, 19.332], [5.537, -0.862, 19.329], [14.765, -8.63, 19.318], [12.945, -6.232, 19.316], [11.138, -3.84, 19.308], [9.323, -1.447, 19.321], [16.755, -6.835, 19.336], [14.948, -4.45, 19.343], [13.136, -2.063, 19.325], [7.255, -5.34, 21.421], [5.444, -2.95, 21.421], [3.633, -0.56, 21.421], [5.268, -7.133, 21.421], [11.054, -5.938, 21.421], [9.243, -3.547, 21.421], [7.432, -1.157, 21.421], [9.066, -7.73, 21.421], [14.852, -6.535, 21.421], [13.041, -4.145, 21.421], [11.23, -1.755, 21.421], [12.865, -8.328, 21.421], [3.457, -4.743, 21.421], [15.028, -2.352, 21.421], [16.663, -8.926, 21.421], [7.167, -7.432, 23.459], [5.356, -5.041, 23.459], [3.545, -2.651, 23.459], [1.734, -0.261, 23.459], [10.966, -8.029, 23.459], [9.154, -5.639, 23.459], [7.344, -3.249, 23.459], [5.533, -0.858, 23.459], [14.764, -8.627, 23.459], [12.953, -6.237, 23.459], [11.142, -3.846, 23.459], [9.331, -1.456, 23.459], [16.751, -6.834, 23.459], [14.94, -4.444, 23.459], [13.129, -2.054, 23.459]]}, "run_times": ["search of a film's placings with PET-MAD (156 atoms): 119 s on 16 vCPUs (AMD EPYC).", "r²SCAN+rVV10 relaxation of a slab, 5 runs (60 to 156 atoms): 55 to 508 s each on 16 vCPUs (AMD EPYC, Intel Xeon).", "r²SCAN+rVV10 levels of a slab (156 atoms): 111 s on 16 vCPUs (AMD EPYC)."]}